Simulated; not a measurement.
{"material": "PdSi on CdS(10-10)", "family": "semiconductors under one contact", "design": {"semiconductor": "CdS", "face": "(10-10)", "contact": "PdSi"}, "name": "PdSi on CdS(10-10)", "semiconductor": "CdS", "semiconductor_face": "(10-10)", "contact": "PdSi", "contact_structure": "MnP type", "contact_space_group": "Pnma", "spin": "none, so any magnetic order is left out", "terminating_element": null, "segregated_element": null, "method": "Periodic cells of alternating semiconductor and contact, each with two interfaces and its own orientation of the contact, which takes the strain. The learned potential PET-MAD chose each cell's endings and arrangement. Our DFT code then relaxed all but the semiconductor's middle in r²SCAN (PAW, 480 eV). A barrier joins r²SCAN's Fermi level to the bulk's HSE06 band edges through the electrostatic potential in that middle, with spin–orbit coupling in the valence edge. It and the interface energy are means of the cell's two interfaces. The interface energy is against the bulk semiconductor and the strained contact, whose strain energy is the learned potential's, at the chemical potentials given, which are in the middle of any range that is left free, and against the pure element for any added atoms. That with no reservoir has each cell at the potentials that favour it least, of those that the two crystals allow. A relaxation has settled once its forces are under 0.12 eV/Å and the next step promises under 0.03 eV, or once they are under 0.35 eV/Å and two steps have gained under 0.03 eV.", "check_against_measurements": {"summary": "The calculated electron barriers were compared with 84 published values, for cleanly laid metals and a few silicides on 16 semiconductors, and their difference between two semiconductors under one contact was 0.42 eV off (root mean square), or 0.38 eV without two partly finished cases. Diamond, SiC, GaN and ZnO were then set aside, as their barriers had been 0.6 to 1.2 eV off in separate checks of changing the contact, and on the other eleven it was 0.30 eV off, against 0.58 eV for predicting none, with barriers that were 0.16 eV too low on average, and nearly 0.4 eV on ZnS, ZnTe and CdTe. The difference between two contacts on one III–V crystal was worse than predicting none, and so was that between two nitrides or other such compounds on Si or Ge. On Ge, counting a later comparison, six of the seven contacts that were calculated under 0.35 eV measure 0.49 to 0.60. The ordered alloys, InAs, GaSb, AlSb, AlP, BP, BAs, BeTe, CdSe, the polar faces of CdS, compound contacts on any of these but Si and Ge, hole barriers, interface energies and the effect of changing the face are unchecked.", "properties": {"electron barrier": {"bar": "missed, with an error in a change of 0.42 eV, against a bar of 0.40 and 1.50 for predicting no change, once two partly finished cases are counted", "least_change_taken_as_resolved": "0.45 eV"}}, "failed": {"a barrier's change between two contacts on one III–V crystal": "an error in a change of 0.22 eV, against a bar of 0.40 and 0.17 for predicting no change", "a barrier's change between two nitrides or other such compounds on Si or Ge": "an error in a change of 0.36 eV, against a bar of 0.40 and 0.26 for predicting no change"}}, "notes": ["every interface is clean and at 0 K; the search lets the outer 3 to 4 Å of each crystal mix, which for a reactive metal can take up most or all of the contact, as that may be only 11 Å thick", "the search is short and can miss the lowest arrangement, and the barriers have no image lowering or band bending", "the k-mesh is shifted to leave out the zone's centre, so states at a band's very edge aren't sampled; a negative barrier means that the Fermi level lies in the band, and its size is rough", "VASP supplied the band edges' small steps from the k-mesh to the true extrema, and the spin–orbit shift"], "caution": "Some of these results are doubtful; see the notes after them.", "electron_barrier_eV": 0.42, "hole_barrier_eV": 1.75, "hse06_band_gap_eV": 2.16, "interface_energy_J_per_m2": 0.86, "interface_energy_with_no_reservoir_J_per_m2": 1.3, "values_are": "means over the cells", "cells_without_a_result": 0, "barrier_standard_error_eV": 0.08, "barrier_standard_error_is": "from the difference between a cell's two interfaces", "chemical_potentials_against_the_elements_eV": {"Cd": -0.81, "S": -0.81, "Pd": -0.51, "Si": -0.51}, "cells": [{"contact_face": "(100)", "contact_strains_percent": [2.1, -1.8], "area_angstrom2": 84.8, "formula": "Cd42Pd42S42Si32", "electron_barrier_eV": 0.35, "hole_barrier_eV": 1.81, "interface_energy_J_per_m2": 0.9, "k_mesh": [4, 2, 1], "largest_force_eV_per_angstrom": 0.079, "relaxation_settled": true, "thickest_mixed_layer_angstrom": 0.0, "contact_atoms": 74, "contact_atoms_over_3.6_angstrom_from_the_semiconductors": 52, "structure_from_the_learned_potential": {"lattice_angstrom": [[0.0, 6.778, 0.0], [-12.511, 0.0, 0.0], [1.371, -1.681, 38.295]], "species": ["Pd", "Pd", "Pd", "Pd", "Pd", "Pd", "Pd", "Pd", "Si", "Si", "Si", "Si", "Si", "Si", "Si", "Si", "Pd", "Pd", "Pd", "Pd", "Pd", "Pd", "Pd", "Pd", "Pd", "Cd", "S", "S", "Cd", "S", "Cd", "Cd", "Cd", "S", "Cd", "S", "S", "S", "S", "S", "Cd", "Cd", "Cd", "Cd", "S", "Cd", "S", "Cd", "S", "Cd", "S", "Cd", "S", "Cd", "S", "Cd", "S", "Cd", "S", "Cd", "S", "Cd", "S", "Cd", "S", "Cd", "S", "Cd", "S", "Cd", "S", "Cd", "S", "Cd", "S", "Cd", "S", "Cd", "S", "Cd", "S", "Cd", "S", "Cd", "S", "Cd", "S", "Cd", "S", "Cd", "S", "Cd", "Cd", "S", "Cd", "S", "S", "S", "S", "Cd", "S", "Cd", "Cd", "Cd", "S", "Cd", "S", "S", "Cd", "Pd", "Pd", "Pd", "Pd", "Pd", "Pd", "Pd", "Pd", "Pd", "Si", "Si", "Si", "Si", "Si", "Si", "Si", "Si", "Pd", "Pd", "Pd", "Pd", "Pd", "Pd", "Pd", "Pd", "Si", "Si", "Si", "Si", "Si", "Si", "Si", "Si", "Pd", "Pd", "Pd", "Pd", "Pd", "Pd", "Pd", "Pd", "Si", "Si", "Si", "Si", "Si", "Si", "Si", "Si"], "cartesian_positions_angstrom": [[-11.991, 5.689, -16.448], [-12.009, 2.41, -16.437], [-1.85, 0.666, -16.42], [-8.152, 0.676, -16.376], [-5.742, 5.804, -16.357], [-1.858, 4.057, -16.402], [-5.734, 2.316, -16.341], [-8.117, 4.048, -16.321], [-4.177, 4.053, -15.407], [-10.434, 4.016, -15.267], [-10.686, 0.672, -15.251], [-4.191, 0.674, -15.206], [-1.056, 5.745, -14.592], [-1.097, 2.372, -14.572], [-7.266, 5.923, -14.333], [-7.222, 2.238, -14.33], [-4.828, 5.651, -13.744], [-8.997, 0.716, -13.708], [-11.33, 5.641, -13.718], [-4.763, 2.468, -13.698], [-8.666, 4.043, -13.628], [-11.412, 2.447, -13.661], [-2.443, 4.08, -13.649], [-2.382, 0.642, -13.633], [-6.576, 0.715, -12.56], [-0.069, 0.427, -11.84], [-12.274, 4.1, -11.802], [-4.255, 4.112, -11.738], [-4.089, 0.279, -11.445], [-8.373, 4.15, -11.25], [-8.654, 6.646, -11.035], [-1.966, 3.524, -10.514], [-6.228, 3.36, -10.201], [-2.014, 0.937, -10.241], [-10.492, 3.346, -10.14], [-10.712, 0.813, -10.082], [-6.258, 0.804, -10.087], [-2.071, 4.237, -8.028], [-6.211, 4.192, -7.804], [-10.439, 4.215, -7.762], [-2.064, 6.781, -7.845], [-10.499, 6.753, -7.69], [-6.228, 6.724, -7.663], [-8.325, 3.387, -6.607], [-8.354, 0.83, -6.621], [-4.082, 3.416, -6.634], [-4.122, 0.852, -6.616], [-12.576, 3.435, -6.63], [-12.575, 0.878, -6.576], [-4.17, 0.003, -4.214], [-4.17, 4.226, -4.214], [-12.511, 0.003, -4.214], [-12.511, 4.226, -4.214], [-8.341, 0.003, -4.214], [-8.341, 4.226, -4.214], [-6.256, 3.392, -3.01], [-6.256, 0.837, -3.01], [-2.085, 3.392, -3.01], [-2.085, 0.837, -3.01], [-10.426, 3.392, -3.01], [-10.426, 0.837, -3.01], [-2.085, 0.003, -0.602], [-2.085, 4.226, -0.602], [-10.426, 0.003, -0.602], [-10.426, 4.226, -0.602], [-6.256, 0.003, -0.602], [-6.256, 4.226, -0.602], [-4.17, 3.392, 0.602], [-4.17, 0.837, 0.602], [-12.511, 3.392, 0.602], [-12.511, 0.837, 0.602], [-8.341, 3.392, 0.602], [-8.341, 0.837, 0.602], [-12.511, 0.003, 3.01], [-12.511, 4.226, 3.01], [-8.341, 0.003, 3.01], [-8.341, 4.226, 3.01], [-4.17, 0.003, 3.01], [-4.17, 4.226, 3.01], [-2.085, 3.392, 4.214], [-2.085, 0.837, 4.214], [-10.426, 3.392, 4.214], [-10.426, 0.837, 4.214], [-6.256, 3.392, 4.214], [-6.256, 0.837, 4.214], [-10.438, -0.002, 6.604], [-10.402, 4.218, 6.622], [-6.185, 0.047, 6.628], [-6.176, 4.268, 6.577], [-2.168, 0.028, 6.633], [-2.127, 4.241, 6.617], [-0.019, 3.336, 7.658], [-8.254, 3.367, 7.685], [-8.323, 0.83, 7.754], [-4.181, 3.393, 7.854], [-0.038, 0.804, 7.805], [-4.178, 0.848, 8.03], [-12.48, 4.196, 10.082], [-8.031, 4.21, 10.074], [-8.27, 6.743, 10.13], [-4.209, 4.329, 10.25], [-0.01, 6.748, 10.201], [-4.279, 0.142, 10.517], [-10.085, 3.257, 11.027], [-10.383, 0.768, 11.251], [-2.128, 3.638, 11.426], [-1.984, 0.738, 11.732], [-6.489, 0.714, 11.79], [-6.167, 3.854, 11.844], [-12.15, 4.128, 12.556], [-3.823, 4.052, 13.624], [-3.755, 0.707, 13.644], [-7.312, 5.861, 13.653], [-10.054, 0.674, 13.628], [-7.386, 2.258, 13.708], [-1.438, 5.88, 13.698], [-9.721, 4.11, 13.699], [-1.379, 2.284, 13.745], [-11.457, 2.553, 14.326], [-11.489, 5.643, 14.328], [-5.114, 5.781, 14.561], [-5.149, 2.372, 14.58], [-2.019, 4.086, 15.205], [-8.03, 4.075, 15.24], [-8.286, 0.648, 15.27], [-2.023, 0.682, 15.41], [-10.601, 0.684, 16.319], [-0.467, 5.719, 16.338], [-4.347, 0.683, 16.396], [-0.462, 2.44, 16.351], [-4.357, 4.072, 16.412], [-10.563, 4.071, 16.372], [-6.708, 5.814, 16.423], [-6.723, 2.323, 16.442], [-9.09, 5.761, 17.293], [-2.841, 5.754, 17.326], [-9.094, 2.379, 17.309], [-2.838, 2.39, 17.322], [-5.96, 0.683, 18.229], [-12.223, 0.684, 18.103], [-5.989, 4.063, 18.191], [-12.213, 4.071, 18.135], [-9.854, 0.672, 19.099], [-3.609, 0.69, 19.166], [-9.85, 4.074, 19.125], [-3.617, 4.059, 19.167], [-7.491, 5.761, 19.159], [-1.217, 5.772, 19.118], [-7.494, 2.373, 19.189], [-1.226, 2.366, 19.122], [-11.363, 5.764, 20.098], [-5.133, 5.764, 20.156], [-11.385, 2.369, 20.056], [-5.127, 2.375, 20.186], [-8.261, 0.677, 20.985], [-1.994, 0.668, 20.967], [-8.244, 4.072, 20.995], [-1.996, 4.082, 20.962]]}, "structure_relaxed_in_r2scan": {"lattice_angstrom": [[0.0, 6.778, 0.0], [-12.511, 0.0, 0.0], [1.363, -1.692, 38.341]], "species": ["Pd", "Pd", "Pd", "Pd", "Pd", "Pd", "Pd", "Pd", "Si", "Si", "Si", "Si", "Si", "Si", "Si", "Si", "Pd", "Pd", "Pd", "Pd", "Pd", "Pd", "Pd", "Pd", "Pd", "Cd", "S", "S", "Cd", "S", "Cd", "Cd", "Cd", "S", "Cd", "S", "S", "S", "S", "S", "Cd", "Cd", "Cd", "Cd", "S", "Cd", "S", "Cd", "S", "Cd", "S", "Cd", "S", "Cd", "S", "Cd", "S", "Cd", "S", "Cd", "S", "Cd", "S", "Cd", "S", "Cd", "S", "Cd", "S", "Cd", "S", "Cd", "S", "Cd", "S", "Cd", "S", "Cd", "S", "Cd", "S", "Cd", "S", "Cd", "S", "Cd", "S", "Cd", "S", "Cd", "S", "Cd", "Cd", "S", "Cd", "S", "S", "S", "S", "Cd", "S", "Cd", "Cd", "Cd", "S", "Cd", "S", "S", "Cd", "Pd", "Pd", "Pd", "Pd", "Pd", "Pd", "Pd", "Pd", "Pd", "Si", "Si", "Si", "Si", "Si", "Si", "Si", "Si", "Pd", "Pd", "Pd", "Pd", "Pd", "Pd", "Pd", "Pd", "Si", "Si", "Si", "Si", "Si", "Si", "Si", "Si", "Pd", "Pd", "Pd", "Pd", "Pd", "Pd", "Pd", "Pd", "Si", "Si", "Si", "Si", "Si", "Si", "Si", "Si"], "cartesian_positions_angstrom": [[-11.977, 5.716, -16.465], [-12.002, 2.407, -16.427], [-1.854, 0.667, -16.443], [-8.132, 0.688, -16.416], [-5.711, 5.78, -16.371], [-1.863, 4.076, -16.426], [-5.697, 2.358, -16.336], [-8.119, 4.066, -16.332], [-4.152, 4.067, -15.407], [-10.422, 4.021, -15.28], [-10.697, 0.683, -15.24], [-4.246, 0.679, -15.202], [-1.044, 5.777, -14.619], [-1.106, 2.352, -14.594], [-7.274, 5.895, -14.394], [-7.229, 2.27, -14.39], [-4.855, 5.642, -13.734], [-8.964, 0.714, -13.756], [-11.334, 5.654, -13.719], [-4.767, 2.507, -13.687], [-8.668, 4.044, -13.627], [-11.44, 2.465, -13.653], [-2.42, 4.097, -13.661], [-2.427, 0.638, -13.683], [-6.568, 0.731, -12.612], [-0.09, 0.436, -11.86], [-12.286, 4.109, -11.758], [-4.227, 4.118, -11.701], [-4.078, 0.318, -11.48], [-8.366, 4.165, -11.222], [-8.673, 6.67, -11.122], [-1.958, 3.498, -10.511], [-6.22, 3.352, -10.218], [-2.017, 0.923, -10.204], [-10.484, 3.337, -10.141], [-10.71, 0.81, -10.06], [-6.264, 0.796, -10.103], [-2.07, 4.224, -8.0], [-6.207, 4.192, -7.798], [-10.434, 4.211, -7.744], [-2.064, 6.765, -7.839], [-10.489, 6.747, -7.7], [-6.23, 6.725, -7.706], [-8.316, 3.376, -6.618], [-8.349, 0.824, -6.608], [-4.087, 3.402, -6.643], [-4.128, 0.843, -6.606], [-12.569, 3.42, -6.637], [-12.568, 0.869, -6.566], [-4.17, 0.003, -4.214], [-4.17, 4.226, -4.214], [-12.511, 0.003, -4.214], [-12.511, 4.226, -4.214], [-8.341, 0.003, -4.214], [-8.341, 4.226, -4.214], [-6.256, 3.392, -3.01], [-6.256, 0.837, -3.01], [-2.085, 3.392, -3.01], [-2.085, 0.837, -3.01], [-10.426, 3.392, -3.01], [-10.426, 0.837, -3.01], [-2.085, 0.003, -0.602], [-2.085, 4.226, -0.602], [-10.426, 0.003, -0.602], [-10.426, 4.226, -0.602], [-6.256, 0.003, -0.602], [-6.256, 4.226, -0.602], [-4.17, 3.392, 0.602], [-4.17, 0.837, 0.602], [-12.511, 3.392, 0.602], [-12.511, 0.837, 0.602], [-8.341, 3.392, 0.602], [-8.341, 0.837, 0.602], [-12.511, 0.003, 3.01], [-12.511, 4.226, 3.01], [-8.341, 0.003, 3.01], [-8.341, 4.226, 3.01], [-4.17, 0.003, 3.01], [-4.17, 4.226, 3.01], [-2.085, 3.392, 4.214], [-2.085, 0.837, 4.214], [-10.426, 3.392, 4.214], [-10.426, 0.837, 4.214], [-6.256, 3.392, 4.214], [-6.256, 0.837, 4.214], [-10.443, -0.01, 6.617], [-10.405, 4.216, 6.607], [-6.188, 0.034, 6.637], [-6.185, 4.262, 6.564], [-2.163, 0.016, 6.643], [-2.118, 4.236, 6.605], [-0.014, 3.342, 7.701], [-8.265, 3.362, 7.696], [-8.326, 0.827, 7.74], [-4.18, 3.384, 7.842], [-0.041, 0.81, 7.794], [-4.178, 0.844, 7.998], [-12.475, 4.205, 10.093], [-8.024, 4.209, 10.053], [-8.27, 6.734, 10.137], [-4.205, 4.332, 10.202], [-0.013, 6.758, 10.215], [-4.277, 0.128, 10.512], [-10.069, 3.297, 11.101], [-10.38, 0.798, 11.216], [-2.139, 3.705, 11.463], [-2.003, 0.77, 11.685], [-6.464, 0.723, 11.75], [-6.133, 3.85, 11.857], [-12.162, 4.129, 12.606], [-3.78, 4.043, 13.667], [-3.786, 0.716, 13.645], [-7.294, 5.864, 13.645], [-10.055, 0.675, 13.618], [-7.388, 2.261, 13.698], [-1.441, 5.903, 13.678], [-9.755, 4.105, 13.736], [-1.356, 2.245, 13.717], [-11.444, 2.515, 14.376], [-11.489, 5.67, 14.379], [-5.112, 5.753, 14.582], [-5.164, 2.399, 14.586], [-1.961, 4.081, 15.181], [-8.024, 4.086, 15.221], [-8.3, 0.645, 15.272], [-2.054, 0.682, 15.399], [-10.6, 0.689, 16.321], [-0.505, 5.747, 16.342], [-4.345, 0.681, 16.406], [-0.501, 2.401, 16.337], [-4.356, 4.071, 16.421], [-10.586, 4.067, 16.399], [-6.719, 5.802, 16.431], [-6.739, 2.336, 16.429], [-9.108, 5.76, 17.331], [-2.873, 5.749, 17.379], [-9.114, 2.376, 17.347], [-2.87, 2.389, 17.375], [-5.982, 0.697, 18.235], [-12.228, 0.69, 18.108], [-5.998, 4.056, 18.197], [-12.246, 4.07, 18.13], [-9.847, 0.659, 19.128], [-3.618, 0.685, 19.202], [-9.875, 4.085, 19.142], [-3.626, 4.058, 19.18], [-7.48, 5.749, 19.181], [-1.22, 5.779, 19.138], [-7.51, 2.392, 19.194], [-1.225, 2.368, 19.124], [-11.36, 5.775, 20.125], [-5.112, 5.767, 20.192], [-11.37, 2.354, 20.087], [-5.126, 2.366, 20.216], [-8.25, 0.687, 20.98], [-1.972, 0.668, 20.95], [-8.236, 4.076, 20.986], [-1.981, 4.084, 20.941]]}}, {"contact_face": "(101)", "contact_strains_percent": [0.6, -1.8], "area_angstrom2": 56.5, "formula": "Cd27Pd33S28Si27", "electron_barrier_eV": 0.44, "hole_barrier_eV": 1.72, "interface_energy_J_per_m2": 0.9, "k_mesh": [4, 4, 1], "largest_force_eV_per_angstrom": 0.096, "relaxation_settled": true, "thickest_mixed_layer_angstrom": 0.3, "contact_atoms": 60, "contact_atoms_over_3.6_angstrom_from_the_semiconductors": 42, "structure_from_the_learned_potential": {"lattice_angstrom": [[0.0, 6.778, 0.0], [-8.341, 0.0, 0.0], [2.565, -2.276, 40.19]], "species": ["Si", "Si", "Si", "Si", "Pd", "Pd", "Pd", "Pd", "Pd", "Pd", "Pd", "Pd", "Si", "Cd", "Cd", "S", "S", "S", "S", "Cd", "Cd", "Cd", "S", "Cd", "S", "Cd", "S", "Cd", "S", "Cd", "S", "Cd", "S", "Cd", "S", "Cd", "S", "Cd", "S", "Cd", "S", "Cd", "S", "Cd", "S", "Cd", "S", "Cd", "S", "Cd", "S", "Cd", "S", "Cd", "S", "Cd", "S", "S", "S", "Cd", "Cd", "Cd", "Cd", "S", "S", "S", "Pd", "S", "Cd", "Si", "Si", "Pd", "Pd", "Pd", "Pd", "Pd", "Pd", "Pd", "Pd", "Si", "Si", "Si", "Si", "Si", "Si", "Si", "Si", "Pd", "Pd", "Pd", "Pd", "Pd", "Pd", "Pd", "Pd", "Si", "Si", "Si", "Si", "Si", "Si", "Si", "Si", "Pd", "Pd", "Pd", "Pd", "Pd", "Pd", "Pd", "Pd", "Si", "Si", "Si", "Si"], "cartesian_positions_angstrom": [[-5.864, 5.65, -15.443], [-5.863, 2.226, -15.354], [-2.308, 2.178, -14.755], [-2.314, 5.691, -14.751], [-4.011, 3.917, -14.757], [-4.171, 0.556, -14.624], [-8.222, 5.666, -14.571], [-8.209, 2.184, -14.525], [-1.696, 3.917, -13.184], [-5.775, 5.365, -13.127], [-1.817, 0.554, -13.092], [-5.76, 2.495, -13.007], [-7.67, 3.941, -12.846], [-7.662, 0.485, -12.141], [-4.17, 0.34, -11.698], [-4.269, 4.091, -11.58], [0.029, 4.425, -10.85], [-1.922, 0.762, -10.475], [-6.143, 0.815, -10.144], [-2.191, 3.238, -10.21], [-6.1, 3.333, -9.925], [-2.066, -0.039, -8.013], [-2.141, 4.186, -7.863], [-6.262, -0.02, -7.714], [-6.254, 4.217, -7.615], [-8.425, 3.36, -6.597], [-8.403, 0.807, -6.655], [-4.135, 3.32, -6.553], [-4.098, 0.783, -6.662], [-4.17, 0.003, -4.214], [-4.17, 4.226, -4.214], [-8.341, 0.003, -4.214], [-8.341, 4.226, -4.214], [-6.256, 3.392, -3.01], [-6.256, 0.837, -3.01], [-2.085, 3.392, -3.01], [-2.085, 0.837, -3.01], [-2.085, 0.003, -0.602], [-2.085, 4.226, -0.602], [-6.256, 0.003, -0.602], [-6.256, 4.226, -0.602], [-4.17, 3.392, 0.602], [-4.17, 0.837, 0.602], [-8.341, 3.392, 0.602], [-8.341, 0.837, 0.602], [-8.341, 0.003, 3.01], [-8.341, 4.226, 3.01], [-4.17, 0.003, 3.01], [-4.17, 4.226, 3.01], [-2.085, 3.392, 4.214], [-2.085, 0.837, 4.214], [-6.256, 3.392, 4.214], [-6.256, 0.837, 4.214], [-6.269, -0.072, 6.548], [-6.303, 4.169, 6.662], [-2.034, -0.036, 6.601], [-2.05, 4.191, 6.661], [-4.18, 0.854, 7.643], [-8.29, 0.788, 7.819], [-4.167, 3.402, 7.814], [-0.018, 3.345, 7.958], [-4.442, 6.706, 9.927], [-8.144, 6.565, 10.124], [-4.271, 4.207, 10.237], [-0.032, 4.061, 10.443], [-2.097, 0.811, 10.866], [-2.189, 4.754, 11.52], [-6.214, 0.674, 11.61], [-6.232, 3.369, 11.778], [-2.628, 0.036, 12.8], [-2.841, 3.293, 13.176], [-4.369, 5.148, 13.189], [-4.468, 1.55, 13.258], [-0.273, -0.058, 13.287], [-0.397, 3.36, 13.31], [-6.186, 3.425, 14.725], [-2.066, 1.549, 14.772], [-2.061, 5.133, 14.804], [-6.222, -0.069, 14.871], [-7.952, 1.691, 14.883], [-7.98, 5.034, 14.917], [-4.462, 5.066, 15.574], [-4.479, 1.654, 15.614], [-2.496, 3.356, 16.433], [-2.515, -0.034, 16.536], [-7.276, 3.36, 16.976], [-7.304, -0.024, 17.036], [-0.7, 5.03, 17.3], [-0.699, 1.693, 17.281], [-4.866, 3.371, 17.312], [-4.868, -0.039, 17.385], [-6.629, 5.035, 18.89], [-6.63, 1.679, 18.883], [-2.441, 3.352, 18.905], [-2.42, -0.025, 18.928], [-4.201, 5.047, 19.191], [-4.21, 1.67, 19.189], [-0.655, 5.044, 19.74], [-0.653, 1.673, 19.734], [-7.069, 3.359, 20.64], [-7.059, -0.032, 20.627], [-3.521, 3.352, 21.2], [-3.529, -0.025, 21.192], [-5.291, 5.048, 21.466], [-5.306, 1.666, 21.472], [-1.101, 3.356, 21.486], [-1.085, -0.028, 21.472], [-2.864, 5.083, 23.015], [-2.894, 1.631, 23.023], [-7.016, 3.365, 23.085], [-7.007, -0.043, 23.086], [-0.446, 5.053, 23.362], [-0.427, 1.659, 23.292], [-5.228, 5.056, 23.912], [-5.255, 1.648, 23.937]]}, "structure_relaxed_in_r2scan": {"lattice_angstrom": [[0.0, 6.778, 0.0], [-8.341, 0.0, 0.0], [2.591, -2.286, 40.186]], "species": ["Si", "Si", "Si", "Si", "Pd", "Pd", "Pd", "Pd", "Pd", "Pd", "Pd", "Pd", "Si", "Cd", "Cd", "S", "S", "S", "S", "Cd", "Cd", "Cd", "S", "Cd", "S", "Cd", "S", "Cd", "S", "Cd", "S", "Cd", "S", "Cd", "S", "Cd", "S", "Cd", "S", "Cd", "S", "Cd", "S", "Cd", "S", "Cd", "S", "Cd", "S", "Cd", "S", "Cd", "S", "Cd", "S", "Cd", "S", "S", "S", "Cd", "Cd", "Cd", "Cd", "S", "S", "S", "Pd", "S", "Cd", "Si", "Si", "Pd", "Pd", "Pd", "Pd", "Pd", "Pd", "Pd", "Pd", "Si", "Si", "Si", "Si", "Si", "Si", "Si", "Si", "Pd", "Pd", "Pd", "Pd", "Pd", "Pd", "Pd", "Pd", "Si", "Si", "Si", "Si", "Si", "Si", "Si", "Si", "Pd", "Pd", "Pd", "Pd", "Pd", "Pd", "Pd", "Pd", "Si", "Si", "Si", "Si"], "cartesian_positions_angstrom": [[-5.838, 5.667, -15.42], [-5.854, 2.225, -15.364], [-2.276, 2.18, -14.748], [-2.337, 5.692, -14.74], [-3.988, 3.883, -14.774], [-4.145, 0.6, -14.647], [-8.212, 5.682, -14.612], [-8.177, 2.186, -14.549], [-1.649, 3.928, -13.218], [-5.73, 5.377, -13.13], [-1.801, 0.549, -13.084], [-5.735, 2.538, -13.007], [-7.644, 3.973, -12.852], [-7.617, 0.499, -12.222], [-4.172, 0.381, -11.715], [-4.328, 4.1, -11.499], [0.038, 4.438, -10.836], [-1.953, 0.766, -10.455], [-6.172, 0.803, -10.144], [-2.188, 3.252, -10.269], [-6.159, 3.313, -9.902], [-2.085, -0.048, -8.023], [-2.141, 4.178, -7.874], [-6.275, -0.032, -7.737], [-6.258, 4.214, -7.583], [-8.435, 3.35, -6.61], [-8.414, 0.799, -6.649], [-4.126, 3.316, -6.566], [-4.114, 0.78, -6.655], [-4.17, 0.003, -4.214], [-4.17, 4.226, -4.214], [-8.341, 0.003, -4.214], [-8.341, 4.226, -4.214], [-6.256, 3.392, -3.01], [-6.256, 0.837, -3.01], [-2.085, 3.392, -3.01], [-2.085, 0.837, -3.01], [-2.085, 0.003, -0.602], [-2.085, 4.226, -0.602], [-6.256, 0.003, -0.602], [-6.256, 4.226, -0.602], [-4.17, 3.392, 0.602], [-4.17, 0.837, 0.602], [-8.341, 3.392, 0.602], [-8.341, 0.837, 0.602], [-8.341, 0.003, 3.01], [-8.341, 4.226, 3.01], [-4.17, 0.003, 3.01], [-4.17, 4.226, 3.01], [-2.085, 3.392, 4.214], [-2.085, 0.837, 4.214], [-6.256, 3.392, 4.214], [-6.256, 0.837, 4.214], [-6.285, -0.079, 6.556], [-6.302, 4.169, 6.645], [-2.02, -0.044, 6.616], [-2.025, 4.186, 6.65], [-4.179, 0.862, 7.586], [-8.287, 0.774, 7.838], [-4.154, 3.402, 7.804], [-0.001, 3.33, 7.987], [-4.444, 6.728, 9.884], [-8.177, 6.584, 10.191], [-4.287, 4.224, 10.19], [0.005, 4.064, 10.44], [-2.146, 0.815, 10.844], [-2.21, 4.723, 11.493], [-6.182, 0.713, 11.555], [-6.212, 3.386, 11.817], [-2.631, 0.041, 12.825], [-2.858, 3.292, 13.157], [-4.379, 5.147, 13.205], [-4.494, 1.538, 13.276], [-0.316, -0.08, 13.323], [-0.408, 3.412, 13.292], [-6.213, 3.405, 14.762], [-2.087, 1.619, 14.788], [-2.084, 5.057, 14.872], [-6.262, -0.031, 14.91], [-7.982, 1.711, 14.832], [-7.975, 5.042, 14.918], [-4.5, 5.073, 15.572], [-4.512, 1.668, 15.626], [-2.466, 3.335, 16.504], [-2.464, -0.026, 16.529], [-7.268, 3.354, 17.023], [-7.295, -0.026, 17.066], [-0.673, 5.043, 17.341], [-0.676, 1.683, 17.319], [-4.858, 3.379, 17.347], [-4.844, -0.04, 17.375], [-6.628, 5.061, 18.894], [-6.629, 1.651, 18.887], [-2.422, 3.357, 18.942], [-2.409, -0.02, 18.951], [-4.194, 5.059, 19.175], [-4.204, 1.667, 19.172], [-0.659, 5.049, 19.742], [-0.665, 1.673, 19.743], [-7.045, 3.355, 20.625], [-7.036, -0.035, 20.638], [-3.521, 3.358, 21.211], [-3.52, -0.038, 21.215], [-5.303, 5.04, 21.452], [-5.3, 1.669, 21.44], [-1.083, 3.376, 21.492], [-1.075, -0.045, 21.483], [-2.862, 5.05, 23.016], [-2.9, 1.66, 23.028], [-7.018, 3.329, 23.057], [-7.008, -0.004, 23.058], [-0.419, 5.05, 23.344], [-0.442, 1.663, 23.258], [-5.262, 5.058, 23.863], [-5.263, 1.644, 23.91]]}}, {"contact_face": "(102)", "contact_strains_percent": [-1.8, -1.8], "area_angstrom2": 84.8, "formula": "Cd41Pd37S42Si32", "electron_barrier_eV": 0.43, "hole_barrier_eV": 1.73, "interface_energy_J_per_m2": 0.87, "rough_electron_barriers_at_the_semiconductors_upper_and_lower_faces_from_the_field_in_its_middle_eV": [0.73, 0.14], "k_mesh": [4, 2, 1], "largest_force_eV_per_angstrom": 0.089, "relaxation_settled": true, "thickest_mixed_layer_angstrom": 0.0, "contact_atoms": 69, "contact_atoms_over_3.6_angstrom_from_the_semiconductors": 48, "structure_from_the_learned_potential": {"lattice_angstrom": [[0.0, 6.778, 0.0], [-12.511, 0.0, 0.0], [-1.427, -1.491, 36.897]], "species": ["Pd", "Pd", "Si", "Si", "Pd", "Pd", "Si", "Si", "Si", "Si", "Pd", "Pd", "Si", "Si", "Pd", "Pd", "Pd", "Pd", "Pd", "Cd", "S", "S", "Cd", "S", "Cd", "Cd", "Cd", "Cd", "S", "S", "S", "S", "S", "S", "Cd", "Cd", "Cd", "Cd", "S", "Cd", "S", "Cd", "S", "Cd", "S", "Cd", "S", "Cd", "S", "Cd", "S", "Cd", "S", "Cd", "S", "Cd", "S", "Cd", "S", "Cd", "S", "Cd", "S", "Cd", "S", "Cd", "S", "Cd", "S", "Cd", "S", "Cd", "S", "Cd", "S", "Cd", "S", "Cd", "S", "Cd", "S", "Cd", "S", "Cd", "S", "Cd", "S", "S", "S", "Cd", "Cd", "Cd", "Cd", "S", "Cd", "S", "S", "S", "Cd", "S", "Cd", "S", "Pd", "Pd", "Pd", "Pd", "Si", "Si", "Pd", "Pd", "Si", "Si", "Si", "Si", "Pd", "Pd", "Si", "Si", "Pd", "Pd", "Pd", "Pd", "Si", "Si", "Pd", "Pd", "Si", "Si", "Si", "Si", "Pd", "Pd", "Si", "Si", "Pd", "Pd", "Pd", "Pd", "Si", "Si", "Pd", "Pd", "Si", "Si", "Si", "Si", "Pd", "Pd", "Si", "Si", "Pd", "Pd"], "cartesian_positions_angstrom": [[-4.966, 5.759, -15.684], [-4.942, 2.413, -15.649], [-7.243, 2.408, -15.047], [-7.338, 5.773, -15.054], [-2.292, 5.694, -14.956], [-2.274, 2.481, -14.944], [-0.322, 4.064, -14.812], [-0.399, 0.731, -14.531], [-10.75, 2.353, -14.462], [-10.641, 5.831, -14.424], [-8.916, 0.788, -14.421], [-8.907, 3.98, -14.304], [-3.847, 0.69, -14.134], [-3.79, 4.085, -13.988], [-6.2, 0.665, -13.737], [-6.15, 4.131, -13.703], [-0.057, 5.62, -13.118], [-0.044, 2.599, -13.005], [-2.086, 0.753, -12.626], [-8.351, 0.15, -11.809], [-8.424, 4.3, -11.762], [-4.172, 4.16, -11.708], [-4.465, 6.77, -11.511], [-0.019, 4.245, -11.108], [-12.362, 0.465, -10.938], [-6.442, 3.371, -10.468], [-10.254, 3.479, -10.216], [-2.208, 3.384, -10.173], [-6.393, 0.845, -10.222], [-2.276, 0.841, -10.108], [-10.139, 0.925, -10.07], [-6.253, 4.201, -8.02], [-2.135, 4.203, -7.779], [-10.395, 4.244, -7.789], [-6.279, 6.746, -7.819], [-10.36, 6.778, -7.7], [-2.118, 6.732, -7.675], [-8.279, 3.436, -6.625], [-8.281, 0.877, -6.574], [-4.258, 3.401, -6.613], [-4.222, 0.84, -6.612], [-12.504, 3.412, -6.618], [-12.508, 0.848, -6.635], [-4.17, 0.003, -4.214], [-4.17, 4.226, -4.214], [-12.511, 0.003, -4.214], [-12.511, 4.226, -4.214], [-8.341, 0.003, -4.214], [-8.341, 4.226, -4.214], [-6.256, 3.392, -3.01], [-6.256, 0.837, -3.01], [-2.085, 3.392, -3.01], [-2.085, 0.837, -3.01], [-10.426, 3.392, -3.01], [-10.426, 0.837, -3.01], [-2.085, 0.003, -0.602], [-2.085, 4.226, -0.602], [-10.426, 0.003, -0.602], [-10.426, 4.226, -0.602], [-6.256, 0.003, -0.602], [-6.256, 4.226, -0.602], [-4.17, 3.392, 0.602], [-4.17, 0.837, 0.602], [-12.511, 3.392, 0.602], [-12.511, 0.837, 0.602], [-8.341, 3.392, 0.602], [-8.341, 0.837, 0.602], [-12.511, 0.003, 3.01], [-12.511, 4.226, 3.01], [-8.341, 0.003, 3.01], [-8.341, 4.226, 3.01], [-4.17, 0.003, 3.01], [-4.17, 4.226, 3.01], [-2.085, 3.392, 4.214], [-2.085, 0.837, 4.214], [-10.426, 3.392, 4.214], [-10.426, 0.837, 4.214], [-6.256, 3.392, 4.214], [-6.256, 0.837, 4.214], [-10.388, -0.056, 6.579], [-10.513, 4.176, 6.671], [-6.262, -0.016, 6.588], [-6.209, 4.214, 6.617], [-2.078, -0.007, 6.616], [-2.073, 4.217, 6.633], [-8.338, 3.377, 7.658], [-4.193, 0.865, 7.722], [-12.454, 0.81, 7.766], [-8.336, 0.83, 7.821], [-4.137, 3.42, 7.931], [-0.101, 3.362, 7.99], [-4.219, 6.665, 10.05], [-12.497, 6.599, 10.069], [-8.256, 4.266, 10.091], [-8.169, 0.01, 10.207], [-3.949, 4.213, 10.305], [-0.203, 4.1, 10.477], [-2.076, 0.957, 10.91], [-10.389, 3.567, 11.214], [-10.412, 0.9, 11.317], [-6.112, 3.558, 11.301], [-6.136, 0.962, 11.4], [-1.687, 2.74, 12.481], [-1.682, 5.981, 12.545], [-8.208, 4.263, 13.216], [-8.164, 0.912, 13.207], [-10.552, 0.875, 13.534], [-10.57, 4.314, 13.728], [-5.406, 0.792, 13.821], [-5.405, 4.352, 13.924], [-3.611, 2.645, 13.882], [-3.546, 5.953, 13.969], [-1.452, 0.971, 14.104], [-1.395, 4.315, 14.186], [-12.061, 2.53, 14.485], [-12.072, 6.056, 14.495], [-7.078, 5.963, 14.545], [-7.006, 2.606, 14.537], [-9.376, 6.021, 15.173], [-9.364, 2.549, 15.174], [-3.383, 0.946, 15.744], [-3.376, 4.272, 15.836], [-5.752, 0.894, 16.25], [-5.736, 4.298, 16.355], [-0.696, 0.895, 16.543], [-0.664, 4.305, 16.521], [-11.296, 2.59, 16.747], [-11.291, 5.998, 16.774], [-9.217, 0.906, 16.978], [-9.213, 4.282, 16.913], [-7.318, 2.59, 17.122], [-7.327, 5.991, 17.145], [-2.224, 2.598, 17.327], [-2.242, 5.992, 17.36], [-4.585, 2.562, 17.843], [-4.58, 6.022, 17.866], [-11.148, 0.925, 18.552], [-11.146, 4.275, 18.523], [-0.993, 0.886, 19.054], [-0.999, 4.317, 19.048], [-8.4, 0.918, 19.273], [-8.416, 4.273, 19.249], [-6.51, 2.597, 19.432], [-6.531, 5.985, 19.476], [-4.446, 0.905, 19.67], [-4.449, 4.294, 19.644], [-2.553, 2.597, 19.821], [-2.561, 5.994, 19.945], [-9.974, 2.596, 20.148], [-9.991, 5.984, 20.048], [-12.332, 2.624, 20.564], [-12.35, 5.967, 20.561]]}, "structure_relaxed_in_r2scan": {"lattice_angstrom": [[0.0, 6.778, 0.0], [-12.511, 0.0, 0.0], [-1.387, -1.498, 36.927]], "species": ["Pd", "Pd", "Si", "Si", "Pd", "Pd", "Si", "Si", "Si", "Si", "Pd", "Pd", "Si", "Si", "Pd", "Pd", "Pd", "Pd", "Pd", "Cd", "S", "S", "Cd", "S", "Cd", "Cd", "Cd", "Cd", "S", "S", "S", "S", "S", "S", "Cd", "Cd", "Cd", "Cd", "S", "Cd", "S", "Cd", "S", "Cd", "S", "Cd", "S", "Cd", "S", "Cd", "S", "Cd", "S", "Cd", "S", "Cd", "S", "Cd", "S", "Cd", "S", "Cd", "S", "Cd", "S", "Cd", "S", "Cd", "S", "Cd", "S", "Cd", "S", "Cd", "S", "Cd", "S", "Cd", "S", "Cd", "S", "Cd", "S", "Cd", "S", "Cd", "S", "S", "S", "Cd", "Cd", "Cd", "Cd", "S", "Cd", "S", "S", "S", "Cd", "S", "Cd", "S", "Pd", "Pd", "Pd", "Pd", "Si", "Si", "Pd", "Pd", "Si", "Si", "Si", "Si", "Pd", "Pd", "Si", "Si", "Pd", "Pd", "Pd", "Pd", "Si", "Si", "Pd", "Pd", "Si", "Si", "Si", "Si", "Pd", "Pd", "Si", "Si", "Pd", "Pd", "Pd", "Pd", "Si", "Si", "Pd", "Pd", "Si", "Si", "Si", "Si", "Pd", "Pd", "Si", "Si", "Pd", "Pd"], "cartesian_positions_angstrom": [[-4.967, 5.792, -15.706], [-4.949, 2.389, -15.68], [-7.264, 2.4, -15.052], [-7.328, 5.776, -15.062], [-2.305, 5.688, -14.949], [-2.298, 2.497, -14.933], [-0.344, 4.058, -14.84], [-0.442, 0.737, -14.538], [-10.751, 2.337, -14.509], [-10.655, 5.849, -14.462], [-8.923, 0.76, -14.431], [-8.947, 4.005, -14.351], [-3.864, 0.69, -14.148], [-3.834, 4.092, -13.973], [-6.21, 0.668, -13.735], [-6.188, 4.115, -13.738], [-0.047, 5.616, -13.144], [-0.027, 2.599, -13.034], [-2.092, 0.743, -12.614], [-8.369, 0.149, -11.831], [-8.379, 4.297, -11.758], [-4.161, 4.177, -11.651], [-4.46, 6.79, -11.517], [0.028, 4.242, -11.106], [-12.36, 0.484, -10.997], [-6.404, 3.37, -10.464], [-10.212, 3.489, -10.221], [-2.177, 3.422, -10.184], [-6.391, 0.842, -10.211], [-2.267, 0.866, -10.11], [-10.155, 0.926, -10.06], [-6.251, 4.198, -7.994], [-2.127, 4.209, -7.767], [-10.384, 4.245, -7.778], [-6.269, 6.741, -7.83], [-10.359, 6.779, -7.713], [-2.107, 6.734, -7.702], [-8.276, 3.423, -6.628], [-8.277, 0.87, -6.572], [-4.248, 3.391, -6.62], [-4.212, 0.837, -6.61], [-12.495, 3.402, -6.627], [-12.503, 0.844, -6.622], [-4.17, 0.003, -4.214], [-4.17, 4.226, -4.214], [-12.511, 0.003, -4.214], [-12.511, 4.226, -4.214], [-8.341, 0.003, -4.214], [-8.341, 4.226, -4.214], [-6.256, 3.392, -3.01], [-6.256, 0.837, -3.01], [-2.085, 3.392, -3.01], [-2.085, 0.837, -3.01], [-10.426, 3.392, -3.01], [-10.426, 0.837, -3.01], [-2.085, 0.003, -0.602], [-2.085, 4.226, -0.602], [-10.426, 0.003, -0.602], [-10.426, 4.226, -0.602], [-6.256, 0.003, -0.602], [-6.256, 4.226, -0.602], [-4.17, 3.392, 0.602], [-4.17, 0.837, 0.602], [-12.511, 3.392, 0.602], [-12.511, 0.837, 0.602], [-8.341, 3.392, 0.602], [-8.341, 0.837, 0.602], [-12.511, 0.003, 3.01], [-12.511, 4.226, 3.01], [-8.341, 0.003, 3.01], [-8.341, 4.226, 3.01], [-4.17, 0.003, 3.01], [-4.17, 4.226, 3.01], [-2.085, 3.392, 4.214], [-2.085, 0.837, 4.214], [-10.426, 3.392, 4.214], [-10.426, 0.837, 4.214], [-6.256, 3.392, 4.214], [-6.256, 0.837, 4.214], [-10.392, -0.056, 6.589], [-10.496, 4.183, 6.646], [-6.275, -0.016, 6.599], [-6.23, 4.222, 6.601], [-2.095, -0.012, 6.623], [-2.081, 4.221, 6.602], [-8.338, 3.385, 7.704], [-4.206, 0.867, 7.714], [-12.466, 0.826, 7.726], [-8.348, 0.839, 7.813], [-4.147, 3.416, 7.894], [-0.094, 3.372, 7.944], [-4.273, 6.675, 10.073], [-12.51, 6.636, 10.056], [-8.256, 4.284, 10.114], [-8.22, 0.033, 10.219], [-3.928, 4.22, 10.235], [-0.21, 4.142, 10.364], [-2.112, 0.952, 10.894], [-10.437, 3.609, 11.2], [-10.459, 0.934, 11.306], [-6.055, 3.595, 11.358], [-6.188, 0.989, 11.411], [-1.741, 2.711, 12.515], [-1.742, 6.004, 12.573], [-8.187, 4.249, 13.214], [-8.133, 0.89, 13.216], [-10.508, 0.875, 13.543], [-10.573, 4.307, 13.713], [-5.4, 0.775, 13.888], [-5.399, 4.331, 13.955], [-3.631, 2.653, 13.928], [-3.565, 5.914, 14.028], [-1.443, 0.965, 14.153], [-1.384, 4.319, 14.215], [-12.06, 2.506, 14.492], [-12.068, 6.076, 14.489], [-7.086, 5.937, 14.538], [-7.02, 2.589, 14.54], [-9.382, 5.974, 15.197], [-9.368, 2.589, 15.193], [-3.361, 0.953, 15.764], [-3.386, 4.253, 15.868], [-5.725, 0.896, 16.306], [-5.739, 4.282, 16.396], [-0.688, 0.88, 16.59], [-0.659, 4.31, 16.558], [-11.32, 2.586, 16.758], [-11.308, 5.995, 16.778], [-9.188, 0.903, 16.966], [-9.18, 4.277, 16.941], [-7.311, 2.569, 17.155], [-7.31, 5.999, 17.166], [-2.215, 2.598, 17.339], [-2.243, 5.979, 17.372], [-4.588, 2.58, 17.884], [-4.582, 5.998, 17.897], [-11.117, 0.919, 18.556], [-11.122, 4.274, 18.522], [-0.962, 0.876, 19.093], [-0.986, 4.317, 19.081], [-8.394, 0.911, 19.287], [-8.411, 4.275, 19.258], [-6.524, 2.593, 19.469], [-6.544, 5.983, 19.478], [-4.405, 0.899, 19.688], [-4.398, 4.292, 19.677], [-2.535, 2.582, 19.834], [-2.544, 5.996, 19.957], [-9.969, 2.592, 20.133], [-9.979, 5.982, 20.04], [-12.323, 2.628, 20.568], [-12.308, 5.948, 20.584]]}}, {"contact_face": "(100)", "contact_strains_percent": [4.1, -3.8], "area_angstrom2": 84.8, "formula": "Cd42Pd48S42Si40", "electron_barrier_eV": 0.44, "hole_barrier_eV": 1.72, "interface_energy_J_per_m2": 0.75, "rough_electron_barriers_at_the_semiconductors_upper_and_lower_faces_from_the_field_in_its_middle_eV": [0.34, 0.55], "k_mesh": [4, 2, 1], "largest_force_eV_per_angstrom": 0.058, "relaxation_settled": true, "thickest_mixed_layer_angstrom": 0.0, "contact_atoms": 88, "contact_atoms_over_3.6_angstrom_from_the_semiconductors": 65, "structure_from_the_learned_potential": {"lattice_angstrom": [[0.0, 6.778, 0.0], [-12.511, 0.0, 0.0], [-2.053, 1.928, 40.912]], "species": ["Pd", "Pd", "Pd", "Pd", "Pd", "Pd", "Pd", "Pd", "Si", "Si", "Si", "Si", "Si", "Si", "Si", "Si", "Pd", "Pd", "Pd", "Pd", "Pd", "Pd", "Pd", "Pd", "Cd", "Cd", "S", "S", "Cd", "S", "S", "S", "Cd", "S", "Cd", "Cd", "S", "Cd", "S", "Cd", "Cd", "S", "Cd", "S", "Cd", "S", "Cd", "S", "Cd", "S", "Cd", "S", "Cd", "S", "Cd", "S", "Cd", "S", "Cd", "S", "Cd", "S", "Cd", "S", "Cd", "S", "Cd", "S", "Cd", "S", "Cd", "S", "Cd", "S", "Cd", "S", "Cd", "S", "Cd", "S", "Cd", "S", "Cd", "S", "Cd", "S", "Cd", "S", "Cd", "S", "S", "Cd", "Cd", "S", "Cd", "S", "Cd", "Cd", "S", "S", "Cd", "S", "S", "S", "Cd", "S", "Cd", "Cd", "Si", "Si", "Pd", "Si", "Pd", "Pd", "Pd", "Pd", "Si", "Pd", "Si", "Si", "Pd", "Pd", "Si", "Si", "Pd", "Pd", "Pd", "Pd", "Pd", "Pd", "Pd", "Pd", "Si", "Si", "Si", "Si", "Si", "Si", "Si", "Si", "Pd", "Pd", "Pd", "Pd", "Pd", "Pd", "Pd", "Pd", "Si", "Si", "Si", "Si", "Si", "Si", "Si", "Si", "Pd", "Pd", "Pd", "Pd", "Pd", "Pd", "Pd", "Pd", "Si", "Si", "Si", "Si", "Si", "Si", "Si", "Si"], "cartesian_positions_angstrom": [[-11.356, 5.164, -16.232], [-1.555, 3.546, -16.239], [-10.68, 1.154, -16.195], [-1.418, 6.345, -16.208], [-7.658, 2.886, -16.155], [-4.233, 4.584, -16.171], [-8.038, 0.01, -16.15], [-4.915, 1.849, -16.132], [-5.667, 6.436, -15.356], [-9.094, 4.821, -15.188], [-2.547, 1.582, -15.179], [-11.899, 3.052, -15.124], [-5.986, 3.403, -14.381], [-12.188, 6.516, -14.323], [-8.852, 1.261, -14.268], [-2.52, 4.723, -14.26], [-6.494, 1.091, -13.71], [-10.898, 4.566, -13.56], [-4.775, 5.304, -13.514], [-3.904, 2.616, -13.51], [-8.206, 3.435, -13.485], [-1.102, 2.902, -13.49], [-1.964, 0.094, -13.449], [-11.041, 1.59, -13.412], [-8.281, 0.193, -11.673], [-4.262, 0.486, -11.668], [-12.484, 4.145, -11.538], [-4.237, 4.037, -11.436], [-12.486, 0.006, -11.417], [-8.37, 4.389, -11.31], [-10.384, 0.832, -10.28], [-2.104, 0.778, -10.244], [-2.082, 3.346, -10.25], [-6.296, 0.863, -10.174], [-10.434, 3.378, -10.197], [-6.325, 3.414, -10.14], [-2.073, 4.201, -7.863], [-10.418, 0.006, -7.837], [-10.447, 4.227, -7.816], [-2.095, 6.759, -7.816], [-6.258, 0.015, -7.787], [-6.255, 4.242, -7.755], [-8.359, 3.399, -6.611], [-8.358, 0.844, -6.615], [-4.149, 3.393, -6.616], [-4.16, 0.838, -6.612], [-12.524, 3.378, -6.61], [-12.51, 0.821, -6.636], [-4.17, 0.003, -4.214], [-4.17, 4.226, -4.214], [-12.511, 0.003, -4.214], [-12.511, 4.226, -4.214], [-8.341, 0.003, -4.214], [-8.341, 4.226, -4.214], [-6.256, 3.392, -3.01], [-6.256, 0.837, -3.01], [-2.085, 3.392, -3.01], [-2.085, 0.837, -3.01], [-10.426, 3.392, -3.01], [-10.426, 0.837, -3.01], [-2.085, 0.003, -0.602], [-2.085, 4.226, -0.602], [-10.426, 0.003, -0.602], [-10.426, 4.226, -0.602], [-6.256, 0.003, -0.602], [-6.256, 4.226, -0.602], [-4.17, 3.392, 0.602], [-4.17, 0.837, 0.602], [-12.511, 3.392, 0.602], [-12.511, 0.837, 0.602], [-8.341, 3.392, 0.602], [-8.341, 0.837, 0.602], [-12.511, 0.003, 3.01], [-12.511, 4.226, 3.01], [-8.341, 0.003, 3.01], [-8.341, 4.226, 3.01], [-4.17, 0.003, 3.01], [-4.17, 4.226, 3.01], [-2.085, 3.392, 4.214], [-2.085, 0.837, 4.214], [-10.426, 3.392, 4.214], [-10.426, 0.837, 4.214], [-6.256, 3.392, 4.214], [-6.256, 0.837, 4.214], [-10.444, -0.008, 6.597], [-10.448, 4.216, 6.63], [-6.218, -0.017, 6.598], [-6.223, 4.208, 6.629], [-2.088, -0.018, 6.6], [-2.122, 4.202, 6.632], [-8.332, 0.856, 7.73], [-8.332, 3.408, 7.774], [-0.03, 3.377, 7.806], [-12.516, 0.821, 7.818], [-4.176, 3.349, 7.885], [-4.156, 0.787, 7.855], [-8.328, 0.021, 10.094], [-4.03, 6.625, 10.208], [-8.322, 4.278, 10.188], [-0.137, 4.222, 10.215], [-0.119, -0.003, 10.21], [-4.218, 4.101, 10.323], [-10.419, 1.007, 11.182], [-6.214, 0.87, 11.231], [-10.48, 3.687, 11.331], [-2.089, 0.698, 11.569], [-2.119, 3.333, 11.642], [-6.367, 3.527, 11.671], [-10.119, 1.452, 13.339], [-6.516, 0.384, 13.364], [-1.983, 5.806, 13.447], [-4.01, 4.596, 13.935], [-7.911, 2.341, 14.017], [-10.39, 3.772, 14.059], [-6.341, 4.849, 14.095], [-8.665, 6.457, 14.291], [-0.185, 4.331, 14.187], [-2.241, 3.176, 14.41], [-11.188, 6.309, 14.5], [-5.373, 2.404, 14.498], [-4.412, 0.098, 14.623], [-12.26, 1.779, 14.642], [-2.085, 0.887, 15.022], [-8.393, 4.333, 15.253], [-0.319, 6.532, 16.399], [-9.677, 1.568, 16.356], [-6.53, 3.241, 16.466], [-3.382, 4.944, 16.384], [-6.778, 0.364, 16.431], [-3.889, 2.101, 16.48], [-10.192, 5.418, 16.534], [-0.486, 3.763, 16.549], [-2.558, 0.167, 17.369], [-11.894, 1.779, 17.279], [-5.572, 5.263, 17.272], [-8.795, 3.476, 17.485], [-11.939, 5.164, 18.251], [-8.714, 0.095, 17.968], [-2.47, 3.486, 18.049], [-5.659, 1.773, 18.176], [-0.711, 0.312, 19.169], [-10.061, 1.994, 19.148], [-3.768, 5.427, 19.142], [-6.952, 3.713, 19.185], [-0.262, 3.08, 19.221], [-9.631, 4.883, 19.23], [-3.377, 1.495, 19.194], [-6.507, 6.502, 19.181], [-1.526, 5.029, 20.126], [-10.968, 6.778, 20.165], [-4.695, 3.414, 20.126], [-7.794, 1.648, 20.13], [-10.899, 3.347, 20.974], [-7.818, 5.078, 21.004], [-1.568, 1.686, 20.986], [-4.668, 6.754, 20.954], [-0.278, 6.525, 21.946], [-9.583, 1.444, 21.956], [-3.337, 4.828, 21.912], [-6.54, 3.154, 21.952], [-0.647, 3.707, 21.961], [-10.112, 5.414, 21.978], [-3.869, 2.051, 21.934], [-6.912, 0.326, 21.974], [-2.572, 0.153, 22.851], [-11.861, 1.752, 22.926], [-5.579, 5.167, 22.918], [-8.791, 3.506, 22.96], [-11.963, 5.19, 23.787], [-8.717, 0.054, 23.796], [-2.476, 3.462, 23.746], [-5.695, 1.881, 23.806]]}, "structure_relaxed_in_r2scan": {"lattice_angstrom": [[0.0, 6.778, 0.0], [-12.511, 0.0, 0.0], [-2.045, 1.916, 40.974]], "species": ["Pd", "Pd", "Pd", "Pd", "Pd", "Pd", "Pd", "Pd", "Si", "Si", "Si", "Si", "Si", "Si", "Si", "Si", "Pd", "Pd", "Pd", "Pd", "Pd", "Pd", "Pd", "Pd", "Cd", "Cd", "S", "S", "Cd", "S", "S", "S", "Cd", "S", "Cd", "Cd", "S", "Cd", "S", "Cd", "Cd", "S", "Cd", "S", "Cd", "S", "Cd", "S", "Cd", "S", "Cd", "S", "Cd", "S", "Cd", "S", "Cd", "S", "Cd", "S", "Cd", "S", "Cd", "S", "Cd", "S", "Cd", "S", "Cd", "S", "Cd", "S", "Cd", "S", "Cd", "S", "Cd", "S", "Cd", "S", "Cd", "S", "Cd", "S", "Cd", "S", "Cd", "S", "Cd", "S", "S", "Cd", "Cd", "S", "Cd", "S", "Cd", "Cd", "S", "S", "Cd", "S", "S", "S", "Cd", "S", "Cd", "Cd", "Si", "Si", "Pd", "Si", "Pd", "Pd", "Pd", "Pd", "Si", "Pd", "Si", "Si", "Pd", "Pd", "Si", "Si", "Pd", "Pd", "Pd", "Pd", "Pd", "Pd", "Pd", "Pd", "Si", "Si", "Si", "Si", "Si", "Si", "Si", "Si", "Pd", "Pd", "Pd", "Pd", "Pd", "Pd", "Pd", "Pd", "Si", "Si", "Si", "Si", "Si", "Si", "Si", "Si", "Pd", "Pd", "Pd", "Pd", "Pd", "Pd", "Pd", "Pd", "Si", "Si", "Si", "Si", "Si", "Si", "Si", "Si"], "cartesian_positions_angstrom": [[-11.324, 5.165, -16.264], [-1.576, 3.556, -16.283], [-10.724, 1.167, -16.249], [-1.401, 6.377, -16.245], [-7.638, 2.946, -16.185], [-4.261, 4.626, -16.237], [-8.058, 0.032, -16.175], [-4.895, 1.873, -16.137], [-5.678, 6.461, -15.355], [-9.089, 4.841, -15.168], [-2.551, 1.602, -15.153], [-11.892, 3.059, -15.162], [-5.978, 3.358, -14.361], [-12.184, 6.514, -14.333], [-8.824, 1.281, -14.278], [-2.548, 4.721, -14.305], [-6.482, 1.054, -13.671], [-10.919, 4.567, -13.563], [-4.781, 5.274, -13.545], [-3.923, 2.567, -13.445], [-8.207, 3.435, -13.489], [-1.111, 2.934, -13.52], [-1.938, 0.073, -13.495], [-11.017, 1.584, -13.464], [-8.289, 0.227, -11.662], [-4.244, 0.43, -11.662], [-12.484, 4.152, -11.548], [-4.247, 4.047, -11.414], [-12.491, 0.052, -11.473], [-8.359, 4.418, -11.302], [-10.398, 0.84, -10.252], [-2.089, 0.76, -10.196], [-2.086, 3.319, -10.28], [-6.288, 0.874, -10.15], [-10.426, 3.384, -10.216], [-6.339, 3.419, -10.132], [-2.073, 4.182, -7.866], [-10.419, -0.001, -7.836], [-10.446, 4.226, -7.811], [-2.086, 6.733, -7.8], [-6.26, 0.006, -7.786], [-6.253, 4.241, -7.734], [-8.362, 3.39, -6.615], [-8.359, 0.843, -6.606], [-4.144, 3.378, -6.619], [-4.157, 0.83, -6.605], [-12.522, 3.37, -6.616], [-12.508, 0.819, -6.619], [-4.17, 0.003, -4.214], [-4.17, 4.226, -4.214], [-12.511, 0.003, -4.214], [-12.511, 4.226, -4.214], [-8.341, 0.003, -4.214], [-8.341, 4.226, -4.214], [-6.256, 3.392, -3.01], [-6.256, 0.837, -3.01], [-2.085, 3.392, -3.01], [-2.085, 0.837, -3.01], [-10.426, 3.392, -3.01], [-10.426, 0.837, -3.01], [-2.085, 0.003, -0.602], [-2.085, 4.226, -0.602], [-10.426, 0.003, -0.602], [-10.426, 4.226, -0.602], [-6.256, 0.003, -0.602], [-6.256, 4.226, -0.602], [-4.17, 3.392, 0.602], [-4.17, 0.837, 0.602], [-12.511, 3.392, 0.602], [-12.511, 0.837, 0.602], [-8.341, 3.392, 0.602], [-8.341, 0.837, 0.602], [-12.511, 0.003, 3.01], [-12.511, 4.226, 3.01], [-8.341, 0.003, 3.01], [-8.341, 4.226, 3.01], [-4.17, 0.003, 3.01], [-4.17, 4.226, 3.01], [-2.085, 3.392, 4.214], [-2.085, 0.837, 4.214], [-10.426, 3.392, 4.214], [-10.426, 0.837, 4.214], [-6.256, 3.392, 4.214], [-6.256, 0.837, 4.214], [-10.44, -0.01, 6.603], [-10.447, 4.22, 6.623], [-6.216, -0.02, 6.606], [-6.232, 4.21, 6.621], [-2.083, -0.021, 6.605], [-2.118, 4.205, 6.622], [-8.33, 0.857, 7.726], [-8.338, 3.405, 7.789], [-0.027, 3.373, 7.808], [-12.512, 0.823, 7.812], [-4.176, 3.345, 7.871], [-4.15, 0.788, 7.844], [-8.344, 0.029, 10.109], [-4.007, 6.627, 10.217], [-8.344, 4.284, 10.185], [-0.16, 4.23, 10.197], [-0.125, 0.009, 10.221], [-4.224, 4.104, 10.288], [-10.426, 1.045, 11.18], [-6.21, 0.862, 11.206], [-10.511, 3.732, 11.358], [-2.081, 0.696, 11.59], [-2.14, 3.349, 11.658], [-6.376, 3.518, 11.645], [-10.114, 1.446, 13.353], [-6.525, 0.394, 13.337], [-1.897, 5.816, 13.547], [-3.96, 4.642, 13.933], [-7.901, 2.335, 14.034], [-10.378, 3.787, 14.061], [-6.301, 4.819, 14.065], [-8.656, 6.45, 14.254], [-0.186, 4.238, 14.159], [-2.267, 3.145, 14.386], [-11.206, 6.286, 14.472], [-5.382, 2.405, 14.502], [-4.44, 0.121, 14.568], [-12.24, 1.778, 14.659], [-2.098, 0.893, 15.094], [-8.364, 4.343, 15.234], [-0.304, 6.506, 16.384], [-9.676, 1.578, 16.345], [-6.533, 3.242, 16.478], [-3.431, 4.964, 16.381], [-6.783, 0.359, 16.441], [-3.894, 2.075, 16.469], [-10.183, 5.374, 16.506], [-0.505, 3.748, 16.539], [-2.536, 0.147, 17.403], [-11.888, 1.783, 17.266], [-5.605, 5.268, 17.303], [-8.784, 3.455, 17.47], [-11.934, 5.152, 18.235], [-8.735, 0.084, 17.93], [-2.497, 3.486, 18.017], [-5.653, 1.761, 18.179], [-0.665, 0.32, 19.163], [-10.065, 1.995, 19.153], [-3.795, 5.425, 19.133], [-6.933, 3.713, 19.19], [-0.286, 3.095, 19.213], [-9.619, 4.886, 19.213], [-3.364, 1.498, 19.213], [-6.554, 6.515, 19.189], [-1.53, 5.053, 20.123], [-10.938, 6.78, 20.179], [-4.674, 3.412, 20.146], [-7.808, 1.668, 20.141], [-10.916, 3.364, 20.976], [-7.817, 5.082, 21.015], [-1.558, 1.685, 20.98], [-4.684, 6.759, 20.953], [-0.256, 6.53, 21.943], [-9.591, 1.451, 21.979], [-3.345, 4.825, 21.916], [-6.504, 3.173, 21.964], [-0.666, 3.712, 21.968], [-10.098, 5.414, 21.989], [-3.864, 2.041, 21.968], [-6.934, 0.345, 21.984], [-2.554, 0.138, 22.876], [-11.864, 1.756, 22.947], [-5.569, 5.196, 22.935], [-8.759, 3.502, 23.02], [-11.954, 5.182, 23.808], [-8.702, 0.077, 23.808], [-2.494, 3.478, 23.768], [-5.687, 1.896, 23.848]]}}], "notes_on_the_results": {"notes": ["at electron barriers under 0.18 eV the Fermi level is inside r²SCAN's own conduction band, whose electrons may hold the barrier up", "the search could add or remove atoms at the chemical potentials given, as if from a reservoir, and the interface energy includes what that gained; had the two crystals been their only source, with pure elements left over, the same cells would give 1.30 J/m², or less if those elements reacted in turn", "the calculated gap is 0.2 to 0.4 eV narrower than the measured one"]}, "run_times": ["structure search with the learned potential PET-MAD, 4 runs (115 to 172 atoms): 672 to 1,170 s each on 16 vCPUs (AMD EPYC).", "r²SCAN relaxation in our DFT code, 4 runs (115 to 172 atoms): 109 to 278 s each on 16 vCPUs (AMD EPYC, Intel Xeon).", "r²SCAN single point in our DFT code (158 atoms): 804 s on 16 vCPUs (Intel Xeon).", "r²SCAN single point in our DFT code, 3 runs (115 to 172 atoms): 172 to 308 s each on 16 vCPUs (AMD EPYC, Intel Xeon)."]}